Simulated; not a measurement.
{"formula": "Zn4TeSe3", "space_group": "P-43m", "property": "Seebeck coefficient against doping and temperature", "of": {"carriers": "holes"}, "method": {"name": "Boltzmann equation at a constant relaxation time, on r²SCAN's bands with spin–orbit coupling and without rVV10", "program": "The DFT code and BoltzTraP2 26.3.1"}, "notes": ["BoltzTraP2 interpolated the bands from 75 k-points that symmetry leaves distinct, and misses further points near the edges by about 1 meV.", "Each mass is that of one parabolic band with as many holes and the same conductivity or Seebeck coefficient.", "While one sign of carrier conducts, the coefficient depends on how the relaxation time changes with energy, and not on its length. The second set of values has scattering in proportion to the density of states, which in doped crystals missed measurements by more, nearly always falling short, and sometimes had the wrong sign.", "Doping only moves the Fermi level in the static crystal's bands, which is crude at 10²¹ per cm³. Phonon drag and polarons are left out, and whether the crystal can be so doped or so heated isn't calculated.", "The remaining notes are on the crystal's structure and ground state.", "The gap in r²SCAN+rVV10 is typically 20 to 30% too narrow, by our tests.", "With spin–orbit coupling a gap in r²SCAN+rVV10 is usually too narrow, so it needn't be nearer the real one than the gap without."], "caution": "Some of these results are doubtful; see the notes after them.", "structure": {"cell": {"a": 5.754}, "sites": [["Zn", "4e", 0.2591, 0.2591, 0.2591], ["Te", "1a", 0, 0, 0], ["Se", "3c", 0, 0.5, 0.5]], "relaxed_in": "r²SCAN+rVV10", "starting_structure": "an ordered model of a disordered alloy, made by putting other elements into a structure from the Materials Project or the Crystallography Open Database and relaxing it with the learned potential PET-OMat"}, "values": {"net_doping_per_cm3": [1e+18, 1e+19, 1e+20, 1e+21], "seebeck_coefficient_microvolt_per_K": {"300 K": [484, 289, 120, 39], "600 K": [584, 387, 202, 78], "900 K": [649, 452, 261, 116]}, "seebeck_coefficient_with_scattering_by_density_of_states_microvolt_per_K": {"300 K": [427, 235, 77, 12], "600 K": [520, 323, 141, 28], "900 K": [574, 378, 189, 48]}, "conductivity_over_relaxation_time_1e18_per_ohm_m_s": {"300 K": [0.046, 0.46, 4.3, 34], "600 K": [0.042, 0.42, 4.1, 34], "900 K": [0.039, 0.39, 3.8, 33]}, "undoped_seebeck_coefficient_microvolt_per_K": {"900 K": -506}, "undoped_seebeck_coefficient_with_scattering_by_density_of_states_microvolt_per_K": {"900 K": -802}, "undoped_conductivity_over_relaxation_time_1e18_per_ohm_m_s": {"900 K": 0.0006}, "undoped_carriers_of_each_sign_per_cm3": {"900 K": 2900000000000000.0}, "fermi_level_below_the_valence_band_top_eV": {"300 K": [-0.08, -0.02, 0.07, 0.31], "600 K": [-0.22, -0.1, 0.04, 0.29], "900 K": [-0.38, -0.2, -0.01, 0.27]}, "conductivity_mass_in_electron_masses": {"300 K": [0.61, 0.62, 0.65, 0.82], "600 K": [0.67, 0.67, 0.69, 0.84], "900 K": [0.72, 0.73, 0.74, 0.86]}, "seebeck_mass_in_electron_masses": {"300 K": [0.93, 0.93, 0.97, 1.3], "600 K": [1.0, 1.0, 1.0, 1.4], "900 K": [1.1, 1.1, 1.2, 1.4]}, "highest_power_factor_over_relaxation_time_1e10_W_per_m_K2_s": {"300 K": 6.3, "600 K": 21, "900 K": 44}, "doping_at_that_power_factor_per_cm3": {"300 K": 9e+19, "600 K": 1e+21, "900 K": 1e+21}, "seebeck_coefficient_at_that_power_factor_microvolt_per_K": {"300 K": 127, "600 K": 78, "900 K": 116}, "with_a_coefficient_of_at_least_100_microvolt_per_K": {"highest_power_factor_over_relaxation_time_1e10_W_per_m_K2_s": {"600 K": 20}, "doping_at_that_power_factor_per_cm3": {"600 K": 5e+20}, "seebeck_coefficient_at_that_power_factor_microvolt_per_K": {"600 K": 101}}, "gap_of_these_bands_eV": 1.45}, "ground_state": {"method": "r²SCAN+rVV10", "program": "dft", "energy_above_hull_meV_per_atom": 20, "magnetic_order": "none"}, "notes_on_the_results": {"notes": ["The bands have a gap of 1.45 eV, against a gap of 1.62 eV without spin–orbit coupling.", "Within 0.3 eV of their top, the valence bands have maxima at Γ (one valley, shared by 2 bands).", "The undoped values hang on the gap, and the coefficient above all on the assumption that electrons and holes have the same relaxation time. At 900 K they hold only for a perfect crystal, since a real one's defects can outnumber so few carriers. At 900 K the coefficient can be tens of μV/K off, since the sums count no state over 18 kT from the Fermi level. At 300 and 600 K the gap is too wide for the sums to give them.", "The highest power factor is sought among the dopings of 10¹⁷ to 10²¹ per cm³ that give the coefficient the carriers' own sign, and leave the Fermi level within 0.5 eV of the gap. At 600 and 900 K it is still rising at one of those limits. At 600 K its coefficient is under 100 μV/K in size, so the carriers' own conduction of heat would leave a poor thermoelectric."], "on_the_method": {"known_error": "In our only tests with gaps over 1 eV in r²SCAN, on three oxides and TiCoSb, whose gaps reach 2.2 eV, it fell short of all 14 measured coefficients, typically by a third."}}, "run_times": {"this_property": ["r²SCAN single point, 2 runs (8 atoms): 8 s (54 k-points) and 8 s (256 k-points) on 4 vCPUs (AMD EPYC).", "r²SCAN single point with band energies, 2 runs (8 atoms, 54 k-points): 7 s (bands at 3 k-points) and 10 s (bands at 36 k-points) on 4 vCPUs (AMD EPYC).", "r²SCAN+SOC single point with band energies, 2 runs (8 atoms, 54 k-points): 20 s (bands at 8 k-points) and 28 s (bands at 19 k-points) on 4 vCPUs (AMD EPYC).", "r²SCAN+SOC single point with band energies, 2 runs (8 atoms, 54 k-points): 12 s (bands at 26 k-points) and 18 s (bands at 50 k-points) on 16 vCPUs (AMD EPYC).", "BoltzTraP2, band interpolation and Boltzmann transport (8 atoms, 12 bands, 75 irreducible k-points): 9 s on 4 vCPUs (AMD EPYC).", "BoltzTraP2, band interpolation and search for valleys (8 atoms, 12 bands, 75 irreducible k-points): 8 s on 4 vCPUs (AMD EPYC).", "Together these used 15 vCPU-minutes."]}}